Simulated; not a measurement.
{"formula": "K2CdO2", "space_group": "Pbcn", "property": "point defect", "of": {"defect": "In on Cd's site"}, "method": {"name": "r²SCAN supercell at one k-point, searched from several starting structures in PBEsol, corrected for its size, and set against HSE06's band edges", "program": "VASP 6.6.1, with our DFT code for the band edges and the permittivity, and pydefect 0.10.1 for the correction"}, "notes": ["Charges from +1 to −1 were calculated, in a supercell of 80 atoms whose images lie 12.3 Å apart. There, at one mean-value k-point, away from Γ, VASP relaxed ten defect structures with PBEsol, and then, with r²SCAN, the best at each charge that the defect held. A relaxation stops, often at its first step in the second functional, once it is predicted to gain under 4 meV more in the first or 8 meV in the second, and that gain is counted. One that runs out of steps may have up to 50 meV left. The size correction (after Kumagai and Oba) uses a static permittivity of 8.4 to 11.5 by axis.", "The remaining notes are on the crystal's structure and ground state.", "The gap of an oxide of Zn, Cd, In or tetravalent Sn in r²SCAN is often half the real one."], "caution": "Some of these results are doubtful; see the notes after them.", "structure": {"cell": {"a": 9.974, "b": 6.173, "c": 6.196}, "sites": [["K", "8d", 0.1554, 0.102, 0.1087], ["Cd", "4c", 0, 0.5388, 0.25], ["O", "8d", 0.0992, 0.3003, 0.4794]], "relaxed_in": "r²SCAN", "starting_structure": "a measured one from the Crystallography Open Database"}, "values": {"host_band_gap_eV": 2.73, "stable_charges": [1, 0], "further_charges_may_be_stable": true, "transition_levels": [{"charges": "+1/0", "above_valence_band_eV": null, "below_conduction_band_eV": null}], "formation_energy_with_fermi_level_at_valence_band_top_eV": {"+1": -1.72, "0": null}, "formation_energy_with_fermi_level_in_mid_gap_eV": -0.36, "growth_for_these_energies": {"favours_the_defect": "most", "chemical_potentials_from_elements_at_0_K_eV": {"In": -1.36, "Cd": -0.05}, "in_equilibrium_with": ["solid KCd₁₃ from the Materials Project", "solid KInO₂ from the Materials Project", "solid K₅InO₄ from the Materials Project"]}}, "ground_state": {"method": "r²SCAN", "program": "our DFT code", "energy_above_hull_meV_per_atom": 0, "magnetic_order": "none"}, "notes_on_the_results": {"notes": ["Aligned by the mean electrostatic potential, HSE06's valence-band top lies 0.67 eV below r²SCAN's, and its conduction-band bottom 0.25 eV above r²SCAN's, whose gap is 1.81 eV with the supercell's settings. Unless it is said below, a deep level stays put while those edges move, so its depth changes by that edge's shift.", "The level (+1/0) isn't settled: at a charge of 0, the search for a trapped electron found only one that has at most a quarter of its orbital on any one atom, and whose depth this method can't give. It isn't known whether the defect can turn negative.", "At a charge of +1, it has 4 O at 2.07 to 2.11 Å, where Cd had 4 O at 2.19 to 2.27 Å.", "At a charge of −1 the extra electrons spread widely from each of the search's usual starting structures that settled in PBEsol, whose conduction band lies too low. So four distorted starting structures were relaxed again at a k-point where that band lies 0.61 eV higher. None gave a settled structure with those electrons localised in the gap. A DX centre isn't ruled out.", "These further numbers aren't settled. At a charge of 0 the search for a trapped electron found one that is bound by 0.18 eV, but only 17% of it lies on its leading atom. The distortion that traps the electron costs 0.87 eV, so that its light would peak at 1.68 eV.", "These numbers aren't settled, and are only for information. With the Fermi level at the valence-band top, the formation energy came out at 0.95 eV or less at a charge of 0. A bound isn't a run's energy, but that of the next charge with a weakly bound carrier added.", "O₂ is taken as no richer than at 1000 K and 1 bar, and all else is at 0 K. With the Fermi level less than 1.72 eV above the valence-band top its energy is below zero, so it would form until it had pushed the Fermi level back.", "Only the nearest neighbours are listed, so longer bonds may be left out. HSE06 often makes so wide a gap too narrow, by a few tenths of an eV or, in the widest, by over 2 eV, so levels may lie further from one edge or both than is given, and one just inside the true gap may be missed. The edges' error also passes into the formation energies of charged states, and of those with a shallow or localised carrier.", "The remaining notes are on the crystal's structure and ground state.", "Learned potentials relaxed some other structures of this formula and put them higher, and DFT didn't calculate them, so one may still be lower."], "on_the_method": {"known_error": "Twenty donors' levels were 0.15 eV from measured ones on average, but the seven deeper than 0.1 eV were 0.4 off and the worst 1.4; formation energies were 0.5 eV off for Schottky and Frenkel pairs, nearly all in halides, and a like calculation of neutral oxygen vacancies was 0.8 eV off."}}, "run_times": {"this_property": ["Our DFT code, r²SCAN single point (20 atoms, 24 k-points): 21 s on 4 vCPUs (Intel Xeon).", "Our DFT code, HSE06 single point (20 atoms, 24 k-points): 69 s on 16 vCPUs (AMD EPYC).", "Our DFT code, r²SCAN single point with band energies (20 atoms, 75 k-points, bands at 4 k-points): 37 s on 4 vCPUs (Intel Xeon).", "Our DFT code, r²SCAN DFPT Γ-point phonons, permittivity and Born charges with their ground state (20 atoms, 36 k-points, further k-points of its own for the field's response): 97 s on 16 vCPUs (AMD EPYC).", "pydefect, finite-size charge corrections, 12 runs: 2 s each on 4 vCPUs (AMD EPYC), summing to 24 s.", "Its runs, timed or not, include those on the perfect crystal, and any on an element, but not those behind its hull of competing phases."]}}